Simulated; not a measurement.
{"formula": "SrCaAg2P2", "space_group": "P-3m1", "property": "electric field gradients and quadrupole couplings", "method": {"name": "r²SCAN", "program": "dft", "known_error": "In our tests on 74 crystals, 83 quadrupole couplings of various elements lay typically 10% from the measured ones, and within 25% four times in five, though small ones can be far off."}, "notes": ["The gradients are for atoms at rest. Vzz is the tensor's principal value of largest size. A coupling is the size of eQVzz/h, for the isotope's tabulated quadrupole moment Q (Stone, IAEA, INDC(NDS)-0833, 2021)."], "structure": {"cell": {"a": 4.366, "c": 8.008}, "sites": [["Sr", "1a", 0, 0, 0], ["Ca", "1b", 0, 0, 0.5], ["Ag", "2d", "1/3", "2/3", 0.2678], ["P", "2d", "1/3", "2/3", 0.7399]], "relaxed_in": "r²SCAN", "starting_structure": "a calculated one from the Open Quantum Materials Database"}, "values": {"sites": {"Sr": {"Vzz_1e21_V_per_m2": -0.63, "asymmetry": 0.0, "isotope": "87Sr", "quadrupole_coupling_size_MHz": 4.65, "highest_NQR_line_MHz": 0.776}, "Ca": {"Vzz_1e21_V_per_m2": 0.129, "asymmetry": 0.0, "Vzz_axis": "along c", "isotope": "43Ca", "quadrupole_coupling_size_MHz": 0.127, "highest_NQR_line_MHz": 0.027}, "Ag": {"Vzz_1e21_V_per_m2": 21.3, "asymmetry": 0.0}, "P": {"Vzz_1e21_V_per_m2": -3.44, "asymmetry": 0.0}}}, "ground_state": {"method": "r²SCAN", "program": "dft", "energy_above_hull_meV_per_atom": 11, "magnetic_order": "none"}, "notes_on_the_results": {"notes": ["The remaining notes are on the crystal's structure and ground state.", "At its size, the gap in r²SCAN is typically 20 to 40% too narrow, by our tests, and can be under half the real one."]}, "run_times": {"this_property": ["r²SCAN single point with electric field gradients (6 atoms, 375 k-points): 7 s on 4 vCPUs (AMD EPYC)."]}}